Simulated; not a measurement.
{"formula": "K2GeF6", "space_group": "P-3m1", "property": "point defect", "of": {"defect": "Al on Ge's site"}, "method": {"name": "HSE06 supercell at one k-point, with the atoms held where r²SCAN left them after a search in PBEsol, and corrected for its size", "program": "VASP 6.6.1, with our DFT code for the band gap and the permittivities, and pydefect 0.10.1 for the correction", "known_error": "Only two deep acceptors' levels were checked, which were 0.06 and 0.13 eV deeper than measured; it binds localised holes less deeply than our study in r²SCAN, by up to 2 eV in the widest gaps."}, "notes": ["Charges from +1 to −1 were calculated, in a supercell of 54 atoms whose images lie 9.7 Å apart. There, at one mean-value k-point, away from Γ, VASP relaxed ten defect structures with PBEsol, and then, with r²SCAN, the best at each charge that the defect held. A relaxation stops, often at its first step in the second functional, once it is predicted to gain under 4 meV more in the first or 8 meV in the second, and that gain is counted. One that runs out of steps may have up to 50 meV left. The size correction (after Kumagai and Oba) uses a static permittivity of 5.7 to 7.5 by axis.", "Only the nearest neighbours are listed, so longer bonds may be left out.", "The remaining notes are on the crystal's structure and ground state.", "The gap of a halide in r²SCAN is typically 25 to 35% too narrow, by our tests."], "caution": "Some of these results are doubtful; see the notes after them.", "structure": {"cell": {"a": 5.61, "c": 4.614}, "sites": [["K", "2d", "1/3", "2/3", 0.2991], ["Ge", "1a", 0, 0, 0], ["F", "6i", 0.1539, 0.8461, 0.7805]], "relaxed_in": "r²SCAN", "starting_structure": "a measured one from the Crystallography Open Database"}, "values": {"host_band_gap_eV": 8.74, "stable_charges": [0, -1], "further_charges_may_be_stable": true, "transition_levels": [{"charges": "0/-1", "above_valence_band_eV": 1.97, "below_conduction_band_eV": 6.77}]}, "ground_state": {"method": "r²SCAN", "program": "our DFT code", "energy_above_hull_meV_per_atom": 0, "magnetic_order": "none"}, "notes_on_the_results": {"notes": ["VASP then ran HSE06 on two of the defect's structures and on the perfect cell, with the atoms held. Those are the states that were stable in r²SCAN or might become so, and the hybrid hasn't tested any other charge. The valence-band top is the perfect cell's highest level, moved by r²SCAN's step from its k-point to the true top, and the gap of 8.7 eV is HSE06's by our DFT code.", "As the Fermi level rises through the gap, the defect's charge goes from 0 to −1. (0/−1) lies 1.97 eV above the valence-band top and 6.77 eV below the conduction-band bottom. No positive state was found to be stable in the gap (but no starting structure put a second hole into the first one's distortion).", "Counting from the valence-band top, the study from r²SCAN's energies, in the same gap, has (0/−1) at 3.64 eV. That study's energy at a charge of 0 isn't plain r²SCAN's, whose self-interaction tends to spread a carrier. The trapped hole's energy is taken from its orbital, as calculated in the same structure without that carrier.", "At a charge of −1, it has 6 F at 1.81 Å, where Ge had 6 F at 1.81 Å. At a charge of 0, with one unpaired electron and 98% of the atoms' spin on two F, it has 6 F at 1.74 to 1.89 Å, where Ge had 6 F at 1.81 Å.", "With self-interaction taken out, the study in r²SCAN traps a hole 3.64 eV from the valence-band top, at a charge of 0. Methods can differ by half an eV or more on such a carrier, even on one structure.", "HSE06 often makes so wide a gap too narrow, by a few tenths of an eV or, in the widest, by over 2 eV, so levels may lie further from one edge or both than is given, and one just inside the true gap may be missed."]}, "run_times": {"this_property": ["Our DFT code, r²SCAN single point (9 atoms, 80 k-points): 5 s on 4 vCPUs (AMD EPYC).", "Our DFT code, HSE06 single point with band energies (9 atoms, 48 k-points, bands at 2 k-points): 18 s on 16 vCPUs (AMD EPYC).", "Our DFT code, r²SCAN single point with band energies (9 atoms, 175 k-points, bands at 4 k-points): 7 s on 4 vCPUs (AMD EPYC).", "Our DFT code, r²SCAN DFPT Γ-point phonons, permittivity and Born charges with their ground state (9 atoms, 80 k-points, further k-points of its own for the field's response): 13 s on 16 vCPUs (AMD EPYC).", "pydefect, finite-size charge corrections, 16 runs: 2 to 4 s each on 4 vCPUs, summing to 34 s.", "Its runs, timed or not, include those on the perfect crystal, and the semilocal search for the defect's structures."]}}